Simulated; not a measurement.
{"formula": "K2PaSnS4", "space_group": "P2/m", "property": "relaxed structure and formation energy", "method": {"name": "r²SCAN+rVV10", "program": "dft", "known_error": "On compounds of Pa to Cm in our tests, with or without rVV10, it missed over 50 measured formation enthalpies by 0.07 to 0.08 eV per atom and 147 volumes by 2.2% on average. Its competing phases and elements may have used any of our builds. Put on one zero, their energies agreed within 0.13 meV per atom in nine of ten, but about one magnetic run in fifty ended in another state."}, "notes": ["A learned potential took the relaxation's first steps, and DFT finished it. No distortion of lower symmetry was looked for, except any that an order of spins or orbitals brings, so the crystal may be unstable against one.", "In our tests the cohesive energies of Th to Cm missed by up to 1 eV per atom.", "A label such as K1 counts that element's sites, in the structure's order.", "A partly filled 5f shell has several states in r²SCAN, and a calculation can end in one that is up to 0.1 eV per atom above the lowest, with another gap and another ranking of the magnetic orders.", "The moments on protactinium are the spins alone, without the orbital moment, which opposes the spin and is usually as large or larger. The real moments on protactinium, and their order, may be quite different, or they may vanish.", "Protactinium has no stable isotope, so this crystal is radioactive.", "Its gap is called direct or indirect in the zone of the magnetic cell, which is twice as large as the crystal's primitive cell and folds its bands. r²SCAN puts the filled 5f levels of protactinium too high and the empty ones too low, so the real gap may be much wider than r²SCAN's.", "r²SCAN+rVV10 can choose the wrong magnetic order, or give one to a crystal that really has none."], "structure": {"cell": {"a": 7.295, "b": 4.152, "c": 7.528, "beta": 108.01}, "sites": [["K", "1a", 0, 0, 0], ["K", "1e", 0.5, 0.5, 0], ["Pa", "1f", 0, 0.5, 0.5], ["Sn", "1g", 0.5, 0, 0.5], ["S", "2m", 0.2228, 0, 0.706], ["S", "2n", 0.2443, 0.5, 0.2928]], "relaxed_in": "r²SCAN+rVV10", "before_relaxation": {"source": "a calculated one from the Alexandria database", "space_group": "P2/m", "cell": {"a": 7.359, "b": 4.146, "c": 7.645, "beta": 107.76}, "sites": [["K", "1a", 0, 0, 0], ["K", "1e", 0.5, 0.5, 0], ["Pa", "1f", 0, 0.5, 0.5], ["Sn", "1g", 0.5, 0, 0.5], ["S", "2m", 0.2198, 0, 0.7018], ["S", "2n", 0.2423, 0.5, 0.2958]]}}, "values": {"formation_energy_eV_per_atom": -1.455, "cohesive_energy_eV_per_atom": 4.52, "band_gap_eV": 0.71, "gap_is_direct": true, "least_direct_gap_eV": 0.71, "density_g_per_cm3": 4.26, "volume_Å3_per_atom": 27.1, "magnetic_order": "antiferromagnetic", "kind_of_order_is_decided_in_this_method": true, "net_moment_μB_per_formula_unit": 0.0, "dimensions_of_bonding": 3, "is_polar": false, "nearest_neighbours_Å": {"Pa–S": 2.71, "Sn–S": 2.9, "K–S": 3.13}, "neighbours": {"K1": "6 S (2 at 3.13 and 4 at 3.15 Å) [KS₆ octahedron, angles 79 to 101°]", "K2": "6 S (4 at 3.24 and 2 at 3.30 Å) [KS₆ octahedron, angles 80 to 100°]", "Pa": "6 S (2 at 2.71 and 4 at 2.79 Å) [PaS₆ octahedron, angles 84 to 96°]", "Sn": "6 S at 2.90 Å [SnS₆ octahedron, angles 81 to 99°]", "S1": "2 Pa at 2.79 Å, 1 Sn at 2.90 Å and 3 K (1 at 3.13 and 2 at 3.24 Å)", "S2": "1 Pa at 2.71 Å, 2 Sn at 2.90 Å and 3 K (2 at 3.15 and 1 at 3.30 Å)"}}, "notes_on_the_results": {"notes": ["Through its 6 S, Pa shares edges with 2 Pa and 4 Sn. Through its 6 S, Sn shares edges with 4 Pa and 2 Sn. That count leaves out K.", "The formation energy is relative to bcc K, tetragonal Pa, grey Sn and orthorhombic S₈.", "No energy above the hull was calculated in this method.", "The f electrons can settle in several states here, and a plain start needn't reach the lowest. So after a first relaxation and search of the magnetic orders, the DFT code searched for it, on coarse settings and with no symmetry imposed. The r²SCAN+rVV10 structure and order were then found again, starting from that search's orbitals. A lower state may still exist, as in a larger cell. Each search of the orbitals was also tried with a negligible U, of 10⁻⁶ eV, which can change where it ends. The crystal isn't compared with competing phases, since their orbitals weren't searched in that way. The ground state wasn't run with spin–orbit coupling, since such a run can't be started from chosen orbitals here."]}, "run_times": {"relaxation_and_ground_state": ["The learned potential PET-MAD, first guess at the structure, which DFT may not use (8 atoms): 13 s on 4 vCPUs (AMD EPYC).", "r²SCAN+rVV10 single point, 18 runs: from 21 s (8 atoms, 96 k-points, light settings) to 2.9 min (16 atoms, 48 k-points, spin-polarised) on 4 vCPUs (Intel Xeon), summing to 18 min.", "r²SCAN+rVV10 single point, 15 runs (spin-polarised): from 15 s (16 atoms, 120 k-points, light settings) to 11 min (32 atoms, 60 k-points, light settings) on 16 vCPUs, summing to 33 min.", "r²SCAN+rVV10 relaxation, 5 runs (spin-polarised): from 94 s (8 atoms, 180 k-points, 6 steps) to 19 min (32 atoms, 120 k-points, 2 steps) on 16 vCPUs, summing to 38 min.", "r²SCAN+rVV10 relaxation, 3 runs (8 atoms, spin-polarised): from 2.8 min (180 k-points, 2 steps) to 5.6 min (100 k-points, 5 steps) on 4 vCPUs (Intel Xeon), summing to 12 min.", "r²SCAN+rVV10 single point (8 atoms, 240 k-points, light settings): 16 s on 16 vCPUs (Intel Xeon).", "r²SCAN+rVV10 search for the lowest filling of the orbitals, 6 runs (spin-polarised, light settings): from 33 s to 5.4 min (both of those: 8 atoms, 12 k-points) on 4 vCPUs (Intel Xeon), summing to 10 min.", "r²SCAN+rVV10 single point with band energies (16 atoms, 90 k-points, bands at 125 k-points, spin-polarised): 7.2 min on 16 vCPUs (Intel Xeon).", "r²SCAN+rVV10 single point with band energies (16 atoms, 90 k-points, bands at 32 k-points, spin-polarised): 8.6 min on 4 vCPUs (Intel Xeon).", "Together these used 24 vCPU-hours."]}}